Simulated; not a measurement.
{"formula": "PbBrF", "space_group": "P4/nmm", "property": "phonon spectrum", "method": {"name": "harmonic phonons by finite displacements in r²SCAN", "program": "The DFT code for the forces and phonopy 4.13 for the interpolation, with our own scripts for the force constants and sums", "known_error": "In our tests of r²SCAN on insulators without moments, the highest optical frequency at Γ, without any longitudinal shift, was typically 1.3% from the measured one (91 crystals) and the entropy at 298 K 1.2% (62), with nine in ten within about 6 and 4%, but one soft polar mode was 30% too low."}, "notes": ["The force constants are from frozen waves at 10 distinct wavevectors, on a superlattice that is at least 16 Å across.", "The LO–TO splitting is from Born charges and ε∞ found by perturbation theory with r²SCAN.", "The optical frequencies at Γ are without the shift of the longitudinal modes.", "The sums over the modes are given whether or not the crystal survives to each temperature, and leave out anharmonicity and thermal expansion.", "An instability between the calculated wavevectors could be missed, as could a weak one to a uniform strain.", "The Debye temperature is that of a Debye spectrum with the same mean frequency, and can lie far from the usual one, which rests on the sound waves.", "The dispersion's lines are in the reciprocal axes of the conventional cell, and run from Γ up to the wave that doubles the primitive cell. A point with * is interpolated, which is least sure for the lowest branches, and can make a real mode imaginary. At ζ = 0 the longitudinal modes have their shift for that direction.", "The vibrations are calculated without spin–orbit coupling, which can shift them with such heavy atoms.", "The remaining notes are on the crystal's structure and ground state.", "Without spin–orbit coupling, the gap in r²SCAN of a halide of Tl or Pb is typically about 10% too narrow.", "With spin–orbit coupling a gap in r²SCAN is usually too narrow, so it needn't be nearer the real one than the gap without."], "structure": {"origin_choice": 2, "cell": {"a": 4.177, "c": 7.746}, "sites": [["Pb", "2c", 0.25, 0.25, 0.1886], ["Br", "2c", 0.25, 0.25, 0.6535], ["F", "2a", 0.75, 0.25, 0]], "relaxed_in": "r²SCAN", "starting_structure": "a measured one from the Crystallography Open Database"}, "values": {"has_imaginary_modes": false, "highest_frequency_cm-1": 342, "optical_frequencies_at_gamma_cm-1": [38, 38, 48, 48, 64, 87, 89, 89, 120, 154, 154, 221, 222, 222, 272], "highest_longitudinal_frequency_at_gamma_cm-1": 341, "frequencies_at_zone_boundary_cm-1": {"Z": [20, 20, 32, 38, 38, 62, 62, 76, 76, 76, 114, 122, 155, 155, 221, 222, 222, 342], "R": [38, 38, 41, 41, 72, 72, 93, 93, 93, 93, 115, 115, 191, 191, 212, 212, 225, 225], "X": [38, 38, 45, 45, 75, 75, 93, 93, 93, 93, 110, 110, 191, 191, 213, 213, 227, 227], "M": [46, 46, 49, 49, 74, 74, 92, 92, 97, 97, 104, 104, 153, 153, 195, 195, 257, 257], "A": [49, 49, 52, 52, 73, 73, 83, 83, 99, 99, 101, 101, 153, 153, 195, 195, 250, 250]}, "dispersion_cm-1": {"(ζ, 0, 0)": {"ζ = 0": [0, 0, 0, 38, 38, 48, 64, 87, 89, 89, 113, 120, 154, 221, 222, 222, 242, 272], "ζ = 1/8*": [17, 19, 33, 38, 45, 54, 69, 83, 89, 91, 112, 117, 158, 219, 219, 220, 239, 266], "ζ = 1/4*": [27, 30, 39, 57, 59, 69, 78, 83, 90, 94, 103, 115, 168, 212, 215, 217, 230, 252], "ζ = 3/8*": [34, 35, 39, 56, 69, 84, 85, 88, 90, 96, 102, 112, 179, 203, 211, 216, 224, 239], "ζ = 1/2": [38, 38, 45, 45, 75, 75, 93, 93, 93, 93, 110, 110, 191, 191, 213, 213, 227, 227]}, "(ζ, ζ, 0)": {"ζ = 0": [0, 0, 0, 38, 38, 48, 64, 87, 89, 89, 113, 120, 154, 221, 222, 222, 242, 272], "ζ = 1/8*": [22, 24, 44, 45, 51, 51, 71, 81, 90, 91, 111, 118, 151, 215, 218, 221, 243, 261], "ζ = 1/4": [32, 39, 56, 58, 59, 73, 80, 85, 87, 94, 96, 117, 152, 194, 211, 216, 245, 249], "ζ = 3/8*": [41, 47, 47, 56, 69, 76, 82, 90, 91, 100, 101, 110, 154, 166, 200, 204, 252, 252], "ζ = 1/2": [46, 46, 49, 49, 74, 74, 92, 92, 97, 97, 104, 104, 153, 153, 195, 195, 257, 257]}, "(0, 0, ζ)": {"ζ = 0": [0, 0, 0, 38, 38, 48, 48, 87, 89, 89, 112, 120, 154, 154, 221, 222, 222, 341], "ζ = 1/8*": [7, 7, 11, 38, 38, 49, 49, 85, 87, 87, 112, 120, 154, 154, 221, 222, 222, 341], "ζ = 1/4*": [13, 13, 20, 38, 38, 53, 53, 82, 84, 84, 113, 120, 154, 154, 221, 222, 222, 341], "ζ = 3/8*": [18, 18, 28, 38, 38, 58, 58, 78, 79, 79, 114, 121, 154, 154, 221, 222, 222, 341], "ζ = 1/2": [20, 20, 32, 38, 38, 62, 62, 76, 76, 76, 114, 122, 155, 155, 221, 222, 222, 342]}}, "density_of_states": {"bin_width_cm-1": 20, "percent_of_modes": [1, 8, 14, 13, 19, 11, 0, 3, 4, 3, 12, 5, 5, 1, 0, 0, 0]}, "mean_frequency_cm-1": 119, "mean_frequency_by_element_cm-1": {"Pb": 63, "Br": 90, "F": 203}, "debye_temperature_of_the_mean_frequency_K": 227, "widest_gap_cm-1": 29, "branch_groups": [{"branches": 12, "range_cm-1": [0, 122], "kinetic_energy_percent": {"Pb": 49, "Br": 48}}, {"branches": 6, "range_cm-1": [151, 342], "kinetic_energy_percent": {"F": 95}}], "zero_point_energy_meV_per_atom": 22.0, "vibrational_free_energy_meV_per_atom": {"50 K": 20, "100 K": 13, "200 K": -16, "298 K": -57, "600 K": -225, "1000 K": -507}, "vibrational_entropy_J_per_K_mol_atoms": {"50 K": 8.9, "100 K": 19.9, "200 K": 34.7, "298 K": 44.2, "600 K": 61.3, "1000 K": 74.0}, "isochoric_heat_capacity_J_per_K_mol_atoms": {"50 K": 12.4, "100 K": 19.2, "200 K": 23.1, "298 K": 24.1, "600 K": 24.7, "1000 K": 24.9}, "isochoric_specific_heat_at_298_K_J_per_g_K": 0.236, "mean_on_site_force_constant_N_per_m": {"Pb": 63, "Br": 42, "F": 48}, "rms_displacement_along_one_axis_at_298_K_Å": {"Pb": 0.136, "Br": 0.127, "F": 0.127}, "rms_displacement_along_one_axis_at_0_K_Å": {"Pb": 0.041, "Br": 0.051, "F": 0.069}, "rms_displacement_by_axis_at_298_K_Å": {"Pb": {"c": 0.152, "perpendicular to c": 0.128}, "Br": {"c": 0.135, "perpendicular to c": 0.123}, "F": {"c": 0.131, "perpendicular to c": 0.125}}}, "ground_state": {"method": "r²SCAN", "program": "dft", "energy_above_hull_meV_per_atom": 0, "magnetic_order": "none"}, "notes_on_the_results": {"notes": ["The zone's boundary is listed only where a wave doubles the cell. The softest mode there has 93% of its kinetic energy on Pb, and moves the atoms mostly perpendicular to c. Pb moves furthest."]}, "run_times": {"this_property": ["r²SCAN single point, 7 runs (6 atoms, 256 k-points): 10 to 22 s each on 4 vCPUs (AMD EPYC), summing to 2.2 min.", "r²SCAN single point, 30 runs: from 8 s (12 atoms, 128 k-points) to 27 s (24 atoms, 64 k-points) on 16 vCPUs (AMD EPYC), summing to 8.0 min.", "r²SCAN DFPT permittivity and Born charges with their ground state (6 atoms, 100 k-points, further k-points of its own for the field's response): 15 s on 4 vCPUs (AMD EPYC).", "phonopy, phonon spectrum and thermal properties from given force constants (6 atoms): 3 s on 4 vCPUs (AMD EPYC).", "phonopy, phonon density of states from given force constants (6 atoms): 2 s on 4 vCPUs (AMD EPYC).", "phonopy, phonon dispersion from given force constants (6 atoms): 2 s on 4 vCPUs (AMD EPYC).", "Together these used 2.3 vCPU-hours."]}}